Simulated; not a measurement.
{"formula": "ZrMnRh4Zn2", "space_group": "P4/mmm", "property": "magnetic moments under pressure", "method": {"name": "r²SCAN, from cells of slightly less and more volume with the shape and atoms relaxed, at 0 K", "program": "dft", "known_error": "In our tests of r²SCAN on three strongly magnetic metals, the net moment's fall with pressure was within 12% of the measured one in two of them, but three times too small in YFe₂, and in 29 crystals whose d ln m/d ln V was 1 or more, another meta-GGA found no magnetic order in half, and typically differed by a factor of two in the rest."}, "notes": ["The remaining notes are on the crystal's structure and ground state.", "r²SCAN can give a metal moments that are too large, or that the real one lacks, and can choose the wrong order."], "structure": {"cell": {"a": 4.333, "c": 6.15}, "sites": [["Zr", "1a", 0, 0, 0], ["Mn", "1d", 0.5, 0.5, 0.5], ["Rh", "4i", 0, 0.5, 0.2606], ["Zn", "1b", 0, 0, 0.5], ["Zn", "1c", 0.5, 0.5, 0]], "relaxed_in": "r²SCAN", "starting_structure": "a calculated one from the Open Quantum Materials Database"}, "values": {"log_moment_slope_with_log_volume": 0.51, "hydrostatic_bulk_modulus_GPa": 187}, "ground_state": {"method": "r²SCAN", "program": "dft", "energy_above_hull_meV_per_atom": 0, "magnetic_order": "antiferromagnetic"}, "notes_on_the_results": {"notes": ["With 2% less and more volume (steps of 0.02 in ln V), and the shape and atoms relaxed, in the same magnetic order, the pressure changes by +3.92 and −3.56 GPa, which is a bulk modulus of 187 GPa. Each 1% of volume changes a by 0.34% and c by 0.32%.", "The integral of the spin density's size, which is 0.58 μB per atom, changes by −1.04% when squeezed and by +1.01% when stretched, so d ln m/d ln V is 0.51."]}, "run_times": {"this_property": ["r²SCAN relaxation in a fixed cell, 8 runs (16 atoms, 384 k-points, spin-polarised): from 31 s (1 step) to 62 s (3 steps) on 16 vCPUs (AMD EPYC), summing to 5.7 min."]}}